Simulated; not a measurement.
{"material": "amorphous As₁₅Se₆₁Te₂₄", "family": "infrared chalcogenide glasses", "design": {"base": "Se", "second": "Te", "second_percent": 24, "third": "As", "third_percent": 15, "fourth": null, "fourth_percent": 0}, "nominal_atomic_percent": {"As": 15.0, "Se": 61.0, "Te": 24.0}, "method": "A learned potential (a NEP) made 4 melts of about 100 atoms at 1400 K. The DFT code then cooled them on r²SCAN+rVV10's own forces, from 1200 to 300 K at 14 K/ps under 0.3 GPa, at Γ, with large-core PAW datasets, a cutoff of 300 eV, a smearing of 0.15 eV, steps of 10 fs and a loose convergence of the electrons. It then relaxed the atoms and the volume at 0 K, with its usual datasets. The load was chosen to bring six trial glasses near their measured densities when a learned potential cooled them. So fast a quench leaves more disorder than a real glass has, and the composition may really crystallise or unmix. The DFT code calculated the cells in r²SCAN+rVV10 at Γ, without spin. A cell counts as relaxed if no force is over 0.15 eV/Å. A learned potential proposes how the ions follow a strain or a field, and directions in which it slides are pinned. That can leave one cell's modulus a fifth too high. The moduli are Voigt's averages, an upper bound. Neighbours are counted within 0.4 Å of the sum of their covalent radii but not across four-membered rings, and their means are over the atoms. The mean bond length averages each kind of bond's median. The formation energy is from the elements' crystals, in the same build and at the same cutoff but on their own k-meshes, with no correction. The electrons' responses are plain r²SCAN's. ε∞ and the Born charges are by perturbation theory, on a shifted 2×2×2 mesh. The spectrum is the DFT code's, of independent electrons on a 2×2×2 mesh, with the empty bands raised by HSE06's shift. Tauc's line is fitted where α is 100,000 to 400,000 per cm. The index is at 1550 nm, from that spectrum alone. The index leaves out the defects' absorption, below the Tauc gap or under 0.25 eV in r²SCAN. From that cut up to the foot of the range of Tauc's fit, or to 0.2 eV above the cut if that is higher, ε₂ is capped by a curve of Tauc's form, (1 − cut/E)², which is scaled to meet the spectrum there, so that ε₂ falls to zero with no step. That shape is a choice. The index's standard error holds the cut and the cap still. A nearly gapless cell's index can be a fifth from the others'. In plain r²SCAN the mean gap of the cells is 0.95 eV at Γ, but 0.89 eV on the spectrum's mesh, so a gap at Γ can overstate a cell's band gap.", "check_against_measurements": "None of these values has been checked against measurements.", "density_g_per_cm3": {"mean": 4.695, "standard_error": 0.03, "cells": 4}, "youngs_modulus_gpa": null, "refractive_index": {"mean": 3.059, "standard_error": 0.036, "cells": 4}, "static_dielectric_constant": {"mean": 13.149, "standard_error": 0.759, "cells": 4}, "tauc_gap_ev": {"mean": 1.205, "standard_error": 0.041, "cells": 4}, "mean_coordination": {"mean": 2.18, "standard_error": 0.013, "cells": 4}, "mean_bond_length_angstrom": {"mean": 2.484, "standard_error": 0.004, "cells": 4}, "formation_energy_ev_per_atom": {"mean": 0.043, "standard_error": 0.002, "cells": 4}, "reuss_lower_bound_on_youngs_modulus_gpa": null, "neighbours": {"As": {"As": {"number": 0.1, "median_distance_angstrom": 2.487}, "Se": {"number": 2.683, "median_distance_angstrom": 2.422}, "Te": {"number": 0.233, "median_distance_angstrom": 2.661}}, "Se": {"As": {"number": 0.66, "median_distance_angstrom": 2.422}, "Se": {"number": 0.795, "median_distance_angstrom": 2.366}, "Te": {"number": 0.541, "median_distance_angstrom": 2.567}}, "Te": {"As": {"number": 0.146, "median_distance_angstrom": 2.661}, "Se": {"number": 1.375, "median_distance_angstrom": 2.567}, "Te": {"number": 0.604, "median_distance_angstrom": 2.768}}}, "spectrum": {"note": "Near and below the gap it includes the defect states that so fast a quench leaves. There one cell's transition can dominate, and so coarse a mesh can exaggerate it.", "photon_energy_ev": [0.2, 0.7, 1.2, 1.7, 2.2, 2.7, 3.2, 3.7, 4.2], "epsilon_2": [0.0, 0.0, 0.053, 2.509, 6.81, 9.397, 10.707, 10.391, 9.541]}, "each_cells_hse06_gap_between_levels_at_gamma_ev": [1.423, 1.404, 1.109, 1.478], "hse06_shift_of_the_spectrum_ev": 0.45, "each_cells_refractive_index": [3.006, 3.045, 3.164, 3.02], "notes_on_the_results": {"why_null": "Values of youngs_modulus_gpa and reuss_lower_bound_on_youngs_modulus_gpa that aren't known to be sound are left out.", "remarks": ["HSE06's highest filled and lowest empty levels at Γ may be a defect's.", "HSE06's shift is how much further apart it puts the six levels on each side of the gap, on average, than r²SCAN does.", "Tauc's line is fitted to the cells' mean r²SCAN spectrum of independent electrons, raised by HSE06's shift, where α is 100,000 to 400,000 cm⁻¹.", "The cells that have a spectrum have a mean density of 4.695 g/cm³.", "The index depends on the place and the shape of its cut. With a linear ramp from 0.2 eV below the cut to 0.2 eV above it, in place of the cap, it would be 3.059."]}, "run_times": ["melt and quench on a learned NEP in LAMMPS, and an anneal on PET-MAD-S 1.6, of which only 4 hot melts are used here, 6 runs (96 to 104 atoms): 1,261 to 1,412 s each on 4 vCPUs (AMD EPYC).", "r²SCAN+rVV10 dynamics in the DFT code, for one of a quench's four stages, 16 runs (96 to 104 atoms): 188 to 271 s each on one H100.", "r²SCAN+rVV10 relaxation, 4 runs (96 to 104 atoms): 769 to 1,027 s each on 8 vCPUs (Intel Xeon).", "r²SCAN optical spectrum and HSE06 levels in the DFT code, 4 runs (96 to 104 atoms): 192 to 523 s each on 16 vCPUs (Intel Xeon).", "r²SCAN+rVV10 elastic constants in the DFT code, with the ions' moves proposed by the learned potential PET-MAD-S 1.6, 4 runs (96 to 104 atoms): 323 to 612 s each on 16 vCPUs (AMD EPYC, Intel Xeon).", "r²SCAN response to a field in the DFT code, 4 runs (96 to 104 atoms): 22 to 26 s each on one H100.", "r²SCAN+rVV10 force constants in the DFT code, along moves proposed by the learned potential PET-MAD-S 1.6, 4 runs (96 to 104 atoms): 158 to 391 s each on 16 vCPUs (AMD EPYC, Intel Xeon)."]}